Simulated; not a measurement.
{"formula": "Ca3C3S", "space_group": "Cm", "property": "orbital make-up of the electronic states", "method": {"name": "r²SCAN, with Löwdin's projections of the states", "program": "our DFT code", "known_error": "In our tests on 61 crystals, our DFT code and VASP agreed within 0.05 eV on a centre and 1 point on a share nine times in ten, but another choice of orbitals often changes a share by 10 to 60% of itself, and typically moves a centre by 0.1 eV, or by 0.3 for an early metal's d and 0.7 for a metal's p."}, "notes": ["Our DFT code projects the states on free atoms' orbitals, made orthogonal by Löwdin's method, and our own script averages over energy, so counts and shares are approximate.", "A shell's centre is the mean energy of the middle 80% of its filled states, over all its element's atoms, and its marks are the means around their 10% and 90% points. Its count includes its share of the bonds, so a formally empty shell has one too.", "Energies are from the valence-band top, and states are counted down to −17 eV. A shell may have gaps between its marks, so its centre is a mean and needn't be a level. Weight in a distant band can pull a mark far out, and the centre too.", "The shares of the highest filled and the lowest empty state are means over any states that are degenerate with them. Those within 0.3 eV can differ, since a flatter band nearby can outweigh that state.", "The rest of the states lies in shells that aren't named, such as most elements' outer s, or in no orbital, as between the atoms. Most metals' empty p shells aren't projected on, so their neighbours' counts and shares take in part of that weight.", "The empty d shell of Ca is projected on for the shares, and not for the counts.", "The d shell of Ca is wide enough to take in part of the neighbours' states, so its weight in the filled states can be too high.", "The remaining notes are on the crystal's structure and ground state.", "The gap in r²SCAN is typically 20 to 30% too narrow, by our tests."], "structure": {"cell": {"a": 5.466, "b": 5.386, "c": 8.433, "beta": 99.84}, "sites": [["Ca", "2a", 0, 0, 0], ["Ca", "2a", 0.156, 0, 0.6635], ["Ca", "2a", 0.5608, 0, 0.2959], ["C", "2a", 0.4798, 0, 0.9885], ["C", "2a", 0.5718, 0, 0.8511], ["C", "2a", 0.6781, 0, 0.7202], ["S", "2a", 0.071, 0, 0.3353]], "relaxed_in": "r²SCAN", "starting_structure": "a calculated one from the Open Quantum Materials Database"}, "values": {"filled_shells": {"C 2p": {"electrons_per_atom": 3.6, "centre_eV": null, "lower_mark_eV": null, "upper_mark_eV": -0.6}, "S 3p": {"electrons_per_atom": 5.4, "centre_eV": -3.77, "lower_mark_eV": -4.7, "upper_mark_eV": -3.1}}, "shares_within_0.3_eV_of_the_valence_band_top_percent": {"C 2p": 82, "Ca 3d": 14, "the rest": 3}, "shares_within_0.3_eV_of_the_conduction_band_bottom_percent": {"Ca 3d": 87, "C 2p": 5, "S 3p": 2, "the rest": 7}, "shares_of_the_highest_filled_state_percent": {"C 2p": 86, "Ca 3d": 11, "the rest": 3}, "shares_of_the_lowest_empty_state_percent": {"Ca 3d": 91, "C 2p": 3, "the rest": 6}}, "ground_state": {"method": "r²SCAN", "program": "our DFT code", "energy_above_hull_meV_per_atom": 79, "magnetic_order": "none"}, "notes_on_the_results": {"notes": ["Part of C 2p lies far down, among the s bands, which pull its lower mark down to −10.3 eV, and can pull its centre too, which comes out at −3.74 eV, so neither is given as a value."]}, "run_times": {"this_property": ["Our DFT code, r²SCAN single point with density of states, 2 runs (7 atoms, 147 k-points, 1,575-point k-mesh for the density of states): 18 s each on 16 vCPUs (AMD EPYC).", "Of these, the runs added for the analysis of the shells (methods run: r²SCAN) used 4.8 vCPU-minutes.", "Of these, the runs added for the analysis of the band edges (methods run: r²SCAN) used 4.8 vCPU-minutes.", "A calculation may also rest on runs that weren't added for it."]}}